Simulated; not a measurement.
{"formula": "K2Hf(OH)6", "space_group": "R-3", "property": "orbital make-up of the electronic states", "method": {"name": "r²SCAN+rVV10, with Löwdin's projections of the states", "program": "our DFT code", "known_error": "In our tests on 61 crystals, our DFT code and VASP agreed within 0.05 eV on a centre and 1 point on a share nine times in ten, but another choice of orbitals often changes a share by 10 to 60% of itself, and typically moves a centre by 0.1 eV, or by 0.3 for an early metal's d and 0.7 for a metal's p."}, "notes": ["Our DFT code projects the states on free atoms' orbitals, made orthogonal by Löwdin's method, and our own script averages over energy, so counts and shares are approximate.", "A shell's centre is the mean energy of the middle 80% of its filled states, over all its element's atoms, and its marks are the means around their 10% and 90% points. Its count includes its share of the bonds, so a formally empty shell has one too.", "What a shell has below the lowest energy that is counted, as in the 2s bands of N, O and F, is left out, so its count can be short.", "Energies are from the valence-band top, and states are counted down to −12 eV, or −17 for K 3p. A shell may have gaps between its marks, so its centre is a mean and needn't be a level. Weight in a distant band can pull a mark far out, and the centre too.", "The shares of the highest filled and the lowest empty state are means over any states that are degenerate with them. Those within 0.3 eV can differ, since a flatter band nearby can outweigh that state.", "These states are calculated without spin–orbit coupling, which would split Hf 5d.", "The remaining notes are on the crystal's structure and ground state.", "The gap in r²SCAN+rVV10 is typically 20 to 30% too narrow, by our tests."], "caution": "Some of these results are doubtful; see the notes after them.", "values": {"filled_shells": {"K 3p": {"electrons_per_atom": 6.0, "centre_eV": -11.09, "lower_mark_eV": -11.2, "upper_mark_eV": -11.0}, "Hf 5d": {"electrons_per_atom": 1.8, "centre_eV": -2.9, "lower_mark_eV": -5.6, "upper_mark_eV": -1.3}, "O 2p": {"electrons_per_atom": 5.1, "centre_eV": -1.81, "lower_mark_eV": -5.3, "upper_mark_eV": -0.2}, "H 1s": {"electrons_per_atom": 0.3, "centre_eV": -5.07, "lower_mark_eV": -5.7, "upper_mark_eV": -3.8}}, "shares_within_0.3_eV_of_the_valence_band_top_percent": {"O 2p": 97, "Hf 5d": 1, "the rest": 2}, "shares_within_0.3_eV_of_the_conduction_band_bottom_percent": {"H 1s": 8, "Hf 5d": 3, "O 2p": 3, "the rest": 87}, "shares_of_the_highest_filled_state_percent": {"O 2p": 97, "Hf 5d": 1, "the rest": 2}, "shares_of_the_lowest_empty_state_percent": {"H 1s": 7, "Hf 5d": 2, "O 2p": 1, "the rest": 90}}, "structure": {"cell": {"a": 6.822, "c": 11.673}, "sites": [["K", "6c", 0, 0, 0.3038], ["Hf", "3a", 0, 0, 0], ["O", "18f", 0.1167, 0.2857, 0.1026], ["H", "18f", 0.0444, 0.3519, 0.1496]], "relaxed_in": "r²SCAN+rVV10", "starting_structure": "a calculated one from the Open Quantum Materials Database"}, "ground_state": {"method": "r²SCAN+rVV10", "program": "our DFT code", "energy_above_hull_meV_per_atom": 6, "magnetic_order": "none"}, "notes_on_the_results": {"notes": ["The highest energy at which K 3p holds most of the states is −10.97 eV, and the next band begins 1.45 eV above that.", "The rest of the states lies in shells that aren't named, such as most elements' outer s, or in no orbital, as between the atoms. At the conduction-band bottom it is so large that the named shells are a poor description. Most metals' empty p shells aren't projected on, so their neighbours' counts and shares take in part of that weight.", "The remaining notes are on the crystal's structure and ground state.", "The crystal's relaxation moved far from the starting structure.", "The crystal's strongest bonds, judged by their lengths, formed layers before its relaxation, and now form a three-dimensional network."]}, "run_times": {"this_property": ["Our DFT code, r²SCAN+rVV10 single point with density of states (15 atoms, 5×5×5 k-mesh, 11×11×11 k-mesh for the density of states): 23 s on 16 vCPUs (Intel Xeon)."]}}